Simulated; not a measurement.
{"material": "amorphous Sc₀.₈Ho₀.₂O₁.₀₉N₀.₂₇ on monolayer WSe₂", "family": "amorphous insulators on monolayer channels", "design": {"channel": "WSe2", "host": "Sc", "guest": "Ho", "share": 0.2, "nitrogen": 0.2}, "what": "one periodic stack of amorphous Sc₀.₈Ho₀.₂O₁.₀₉N₀.₂₇ and monolayer WSe₂, with two interfaces", "formula": "Ho11Sc43W12H8N16O61Se24", "method": "A stack is periodic, with one perfect trigonal prismatic sheet of 12 formula units between the two faces of a film of the insulator. The film was melted and quenched alone by the learned potential PET-MAD, with every mass set to 25 u, and four hydrogens on each face, which extra anions balance (two H₂O in an oxide). Restraints kept it within 21 Å, the anions apart, and each hydrogen on an anion near its face. That potential, with D3's dispersion, laid the sheet on the film and set the stack's height. Then r²SCAN+rVV10 relaxed its atoms for up to about eight steps at Γ, and r²SCAN at one other k-point lined up the sheet and the film's middle by the potentials at their atoms. The insulator's edges are medians over 6 cells of the glass alone, which PET-MAD quenched and r²SCAN relaxed. They are from PBE0 with 1/ε∞ of exact exchange, in one snapshot of PET-MAD's zero-point and 300 K vibrations. The sheet is cut from the 2H crystal, as r²SCAN+rVV10 relaxes that. Its edges are the free sheet's in HSE06, each moved as spin–orbit coupling moves r²SCAN's. The code is our DFT code, but for the crystal, the spin–orbit shifts and the glass's ε∞, which are VASP's.", "check_against_measurements": {"summary": "This method failed its check, against 20 barriers for holes by photoemission on MoS₂ and WS₂ of one or more layers. A change of insulator was 1.31 eV off (root mean square), where 0.5 was allowed and predicting no change gives 1.28. The values were 1.0 eV off, and the worst, one each of TiO₂ and ZnO, 2.5 eV. Three changes of channel on silica were 0.95 eV off, against 0.57. Six conduction edges by internal photoemission were from 0.4 eV too low to 1.4 eV too high. These figures are from before hydrogen was tethered to the anions in the melt. The channel's gap, which the barrier for electrons subtracts, is unchecked, as are the density, the permittivity and the bonds.", "properties": {}}, "known_limit": "Where our DFT code holds a lanthanide's 4f shell in the core, it uses pslibrary's PAW files with an added f projector. That projector was set by agreement with VASP, so a repeat in VASP isn't wholly independent.", "caveats": ["The barriers rest on the dipoles of the film's faces, which the potential and the assumed amount of hydrogen set, and the standard errors leave that out. The potential feels no long-range field, and nothing keeps a film unpolarised. So a stack's barriers are for the film's middle, between faces whose own can differ by 2 eV. An insulator that is grown on a sheet may meet it quite differently, and its screening of the sheet's gap isn't included.", "A stack has a gap if r²SCAN gives it over 0.3 eV at its one k-point. The others are averaged in, and the mean is unsound if they are the majority.", "The learned potential treated Ho as Y. DFT has Ho with its 4f shell in the core, so the edges leave out any 4f levels.", "By our own rule, a cell is partly crystallised if its cations' strongest Bragg peak is over half a perfect crystal's. Glassy ones have 0.15 to 0.4 of it, and some lie between.", "The hybrid's gaps of these glasses can miss those of real films by about 2 eV either way. Silica's is 9.9 eV against a measured 8.9 (Afanas'ev and Stesmans, 2000).", "The quick quench leaves defects in some films, such as molecules of water, or silicon with under four anions."], "this_stack": {"electron_barrier_ev": 2.184, "hole_barrier_ev": 0.5, "r2scan_gap_at_one_k_point_ev": 1.503}, "mean_of_all_stacks": {"electron_barrier_ev": 2.282, "hole_barrier_ev": 0.401, "percent_with_a_gap": 100.0}, "partly_crystallised": false, "strongest_bragg_peak_of_the_cations": 0.213, "closest_pair_across_without_hydrogen": {"atoms": "Se–O", "angstrom": 2.76}, "hydrogens_on_no_anion": 0, "oxygens_with_two_or_more_hydrogens": 0, "quench_ps": 13.8, "structure_from_learned_potential": {"lattice_angstrom": [[11.424, 0.0, 0.0], [-5.712, 9.894, 0.0], [0.0, 0.0, 24.539]], "sites_fractional": [["W", 0.1621, 0.6631, 0.0569], ["Se", 0.8287, 0.3301, 0.9895], ["Se", 0.8285, 0.3312, 0.1247], ["W", 0.3286, 0.9969, 0.0566], ["Se", 0.9948, 0.6631, 0.989], ["Se", 0.9965, 0.6642, 0.1244], ["W", 0.1634, 0.1647, 0.0574], ["Se", 0.8277, 0.8304, 0.9898], ["Se", 0.8298, 0.8304, 0.1257], ["W", 0.3279, 0.4962, 0.0574], ["Se", 0.996, 0.1646, 0.9912], ["Se", 0.9959, 0.1642, 0.1255], ["W", 0.495, 0.8297, 0.0582], ["Se", 0.1617, 0.4962, 0.9893], ["Se", 0.1623, 0.4981, 0.1254], ["W", 0.4915, 0.327, 0.0571], ["Se", 0.1617, 0.9973, 0.989], ["Se", 0.1629, 0.997, 0.124], ["W", 0.6615, 0.6657, 0.0581], ["Se", 0.3282, 0.3302, 0.989], ["Se", 0.3286, 0.3302, 0.1255], ["W", 0.8281, 0.9965, 0.0583], ["Se", 0.4952, 0.6638, 0.9898], ["Se", 0.494, 0.663, 0.1257], ["W", 0.6616, 0.1629, 0.0573], ["Se", 0.3307, 0.8309, 0.9903], ["Se", 0.3268, 0.8298, 0.1251], ["W", 0.8297, 0.4973, 0.0571], ["Se", 0.4961, 0.1638, 0.9886], ["Se", 0.4943, 0.1613, 0.1243], ["W", 0.9954, 0.8304, 0.0569], ["Se", 0.6601, 0.4975, 0.9915], ["Se", 0.6594, 0.4944, 0.1237], ["W", 0.9961, 0.3318, 0.0578], ["Se", 0.6609, 0.9954, 0.9907], ["Se", 0.6613, 0.9969, 0.1258], ["N", 0.8892, 0.9052, 0.6208], ["O", 0.609, 0.5707, 0.7284], ["Sc", 0.2914, 0.7799, 0.8005], ["O", 0.4689, 0.5146, 0.366], ["Ho", 0.6571, 0.397, 0.7062], ["N", 0.1404, 0.804, 0.6288], ["N", 0.1846, 0.1169, 0.5821], ["N", 0.254, 0.8985, 0.7449], ["N", 0.4778, 0.7911, 0.7878], ["Sc", 0.4358, 0.3724, 0.2975], ["O", 0.8685, 0.3173, 0.432], ["O", 0.4985, 0.1241, 0.3394], ["O", 0.759, 0.0095, 0.7757], ["Sc", 0.3079, 0.8348, 0.6728], ["Sc", 0.3751, 0.2576, 0.6072], ["Sc", 0.5687, 0.1394, 0.6188], ["O", 0.3266, 0.8837, 0.3803], ["Sc", 0.7458, 0.1717, 0.4939], ["O", 0.5482, 0.3948, 0.5608], ["O", 0.5454, 0.3174, 0.7848], ["N", 0.3478, 0.2047, 0.4595], ["O", 0.1596, 0.6584, 0.3111], ["Sc", 0.7532, 0.4808, 0.5853], ["O", 0.23, 0.8884, 0.4988], ["O", 0.879, 0.6832, 0.3388], ["N", 0.3074, 0.6543, 0.6898], ["O", 0.4909, 0.281, 0.2387], ["O", 0.0945, 0.1283, 0.6819], ["Sc", 0.0856, 0.9574, 0.6419], ["N", 0.2981, 0.2321, 0.3469], ["Ho", 0.6865, 0.2882, 0.3749], ["Sc", 0.7591, 0.7154, 0.6774], ["O", 0.6348, 0.4295, 0.3211], ["Sc", 0.8919, 0.7791, 0.2656], ["Sc", 0.6806, 0.2649, 0.8149], ["N", 0.8253, 0.52, 0.7726], ["O", 0.2539, 0.585, 0.4119], ["Sc", 0.5099, 0.5566, 0.5612], ["O", 0.6146, 0.0373, 0.5584], ["Sc", 0.5296, 0.9744, 0.3922], ["O", 0.2991, 0.4432, 0.7528], ["O", 0.0184, 0.6467, 0.4196], ["Sc", 0.9825, 0.2335, 0.3993], ["N", 0.9446, 0.033, 0.3966], ["O", 0.7468, 0.3366, 0.5266], ["O", 0.0117, 0.2831, 0.7459], ["Sc", 0.3378, 0.0953, 0.3888], ["Sc", 0.8513, 0.975, 0.4736], ["Sc", 0.5869, 0.9813, 0.7447], ["Sc", 0.3334, 0.3523, 0.4166], ["O", 0.7293, 0.3172, 0.6364], ["O", 0.3753, 0.4371, 0.6198], ["Ho", 0.028, 0.1821, 0.591], ["Ho", 0.6531, 0.8491, 0.8459], ["N", 0.346, 0.49, 0.2614], ["Sc", 0.7533, 0.9268, 0.3596], ["O", 0.0203, 0.4746, 0.6757], ["Sc", 0.841, 0.2031, 0.2853], ["O", 0.436, 0.1279, 0.5609], ["O", 0.1526, 0.3216, 0.4419], ["O", 0.8298, 0.0381, 0.8803], ["Sc", 0.6626, 0.5288, 0.8082], ["O", 0.7063, 0.2198, 0.7364], ["Ho", 0.9559, 0.5448, 0.844], ["Ho", 0.3506, 0.6301, 0.3349], ["O", 0.669, 0.6818, 0.8444], ["Sc", 0.5467, 0.289, 0.4913], ["Ho", 0.6465, 0.8843, 0.6056], ["Sc", 0.9071, 0.1678, 0.8146], ["O", 0.1486, 0.397, 0.5662], ["Sc", 0.2028, 0.0541, 0.509], ["Sc", 0.4451, 0.9844, 0.5108], ["O", 0.4327, 0.8282, 0.4675], ["O", 0.1135, 0.607, 0.7798], ["O", 0.6834, 0.643, 0.601], ["Sc", 0.4977, 0.1111, 0.2558], ["O", 0.7303, 0.1021, 0.3475], ["O", 0.4251, 0.5421, 0.4844], ["Sc", 0.2178, 0.4838, 0.4903], ["O", 0.6904, 0.9747, 0.4418], ["O", 0.4541, 0.2057, 0.6732], ["Ho", 0.718, 0.4113, 0.2427], ["Sc", 0.1531, 0.4891, 0.7346], ["O", 0.1569, 0.616, 0.5114], ["O", 0.6942, 0.1964, 0.2377], ["Sc", 0.8432, 0.7787, 0.5547], ["Sc", 0.9805, 0.5737, 0.342], ["O", 0.0089, 0.0687, 0.7857], ["Sc", 0.2806, 0.5478, 0.6178], ["N", 0.8355, 0.9335, 0.2827], ["O", 0.6601, 0.8248, 0.6917], ["Ho", 0.9679, 0.8197, 0.4137], ["O", 0.2554, 0.1318, 0.7836], ["O", 0.5371, 0.8025, 0.3656], ["Sc", 0.8684, 0.4902, 0.4727], ["N", 0.8947, 0.6286, 0.5354], ["O", 0.1946, 0.7076, 0.8744], ["O", 0.873, 0.3156, 0.8402], ["Sc", 0.556, 0.7517, 0.4537], ["Sc", 0.4051, 0.1176, 0.7556], ["O", 0.9894, 0.9139, 0.4968], ["Sc", 0.2245, 0.8586, 0.3045], ["Sc", 0.2318, 0.7366, 0.4396], ["O", 0.8186, 0.5749, 0.6601], ["O", 0.8987, 0.1364, 0.5176], ["O", 0.738, 0.7607, 0.4131], ["Ho", 1.0, 0.6504, 0.7089], ["O", 0.3714, 0.9206, 0.2544], ["O", 0.955, 0.8434, 0.7189], ["O", 0.8463, 0.1203, 0.6516], ["O", 0.7233, 0.4375, 0.8723], ["O", 0.8568, 0.3885, 0.3099], ["O", 0.5202, 0.0648, 0.8041], ["O", 0.8187, 0.6175, 0.2232], ["O", 0.0233, 0.7933, 0.84], ["N", 0.5589, 0.126, 0.4518], ["O", 0.1449, 0.9516, 0.3689], ["O", 0.6941, 0.8087, 0.5208], ["O", 0.0213, 0.2498, 0.3193], ["O", 0.5135, 0.9715, 0.6649], ["Sc", 0.4667, 0.6449, 0.7324], ["Sc", 0.6678, 0.5672, 0.3795], ["N", 0.6879, 0.4444, 0.4342], ["N", 0.0963, 0.9148, 0.2617], ["Sc", 0.0895, 0.9398, 0.7821], ["O", 0.4502, 0.6941, 0.5848], ["Sc", 0.1762, 0.2365, 0.7495], ["Sc", 0.8666, 0.2875, 0.6872], ["Sc", 0.0992, 0.7291, 0.5515], ["Ho", 0.0821, 0.0818, 0.3184], ["Sc", 0.8912, 0.009, 0.7075], ["H", 0.7841, 0.9232, 0.2469], ["H", 0.248, 0.4285, 0.2493], ["H", 0.1263, 0.9346, 0.2218], ["H", 0.3935, 0.5415, 0.2266], ["H", 0.8684, 0.0591, 0.9163], ["H", 0.0848, 0.8166, 0.8704], ["H", 0.689, 0.4282, 0.909], ["H", 0.2341, 0.7287, 0.9102]]}, "structure_after_r2scan": {"lattice_angstrom": [[11.424, 0.0, 0.0], [-5.712, 9.894, 0.0], [0.0, 0.0, 24.539]], "sites_fractional": [["W", 0.1683, 0.5876, 0.0587], ["Se", 0.8353, 0.2546, 0.9903], ["Se", 0.8388, 0.2537, 0.1265], ["W", 0.3365, 0.9207, 0.0587], ["Se", 0.0012, 0.5871, 0.9903], ["Se", 0.0029, 0.5894, 0.1273], ["W", 0.1694, 0.0884, 0.0579], ["Se", 0.8349, 0.7537, 0.9896], ["Se", 0.8381, 0.7597, 0.1266], ["W", 0.3365, 0.4206, 0.0592], ["Se", 0.0035, 0.0881, 0.9893], ["Se", 0.0025, 0.0877, 0.126], ["W", 0.5014, 0.7521, 0.06], ["Se", 0.1709, 0.422, 0.9904], ["Se", 0.168, 0.4202, 0.1264], ["W", 0.4985, 0.2507, 0.0596], ["Se", 0.1696, 0.9208, 0.9903], ["Se", 0.1696, 0.9213, 0.1256], ["W", 0.6704, 0.5917, 0.0599], ["Se", 0.3364, 0.255, 0.9903], ["Se", 0.3331, 0.2525, 0.1275], ["W", 0.8366, 0.9218, 0.0573], ["Se", 0.5032, 0.5876, 0.9913], ["Se", 0.5023, 0.5868, 0.1284], ["W", 0.669, 0.0884, 0.0589], ["Se", 0.3376, 0.7538, 0.9919], ["Se", 0.3343, 0.7536, 0.1277], ["W", 0.8384, 0.4209, 0.0593], ["Se", 0.5023, 0.0875, 0.9904], ["Se", 0.5016, 0.0861, 0.1272], ["W", 0.0012, 0.7543, 0.0583], ["Se", 0.6674, 0.4204, 0.9944], ["Se", 0.6684, 0.4202, 0.1257], ["W", 0.0029, 0.2541, 0.0575], ["Se", 0.6651, 0.9181, 0.9913], ["Se", 0.6706, 0.9216, 0.1267], ["N", 0.8882, 0.9286, 0.6197], ["O", 0.6094, 0.5967, 0.7261], ["Sc", 0.2892, 0.8112, 0.7996], ["O", 0.4629, 0.5247, 0.3659], ["Ho", 0.6576, 0.4243, 0.7056], ["N", 0.1404, 0.8345, 0.6275], ["N", 0.1837, 0.1429, 0.5835], ["N", 0.2474, 0.9258, 0.7443], ["N", 0.4717, 0.8192, 0.7821], ["Sc", 0.4302, 0.3818, 0.2972], ["O", 0.8668, 0.3343, 0.4312], ["O", 0.4991, 0.1356, 0.3392], ["O", 0.7568, 0.032, 0.7718], ["Sc", 0.305, 0.8629, 0.6726], ["Sc", 0.3724, 0.2898, 0.6077], ["Sc", 0.5629, 0.1657, 0.6168], ["O", 0.3263, 0.8943, 0.3802], ["Sc", 0.7447, 0.1876, 0.4939], ["O", 0.5462, 0.414, 0.5611], ["O", 0.5452, 0.3474, 0.7837], ["N", 0.3448, 0.2182, 0.4585], ["O", 0.1573, 0.6674, 0.3126], ["Sc", 0.7528, 0.5032, 0.5859], ["O", 0.2322, 0.9038, 0.4977], ["O", 0.8835, 0.6888, 0.3409], ["N", 0.3028, 0.6788, 0.6813], ["O", 0.4911, 0.293, 0.2382], ["O", 0.0897, 0.1535, 0.6826], ["Sc", 0.0855, 0.9845, 0.6429], ["N", 0.2945, 0.2384, 0.3458], ["Ho", 0.6821, 0.3004, 0.3765], ["Sc", 0.7601, 0.7403, 0.6752], ["O", 0.6295, 0.4389, 0.3225], ["Sc", 0.8903, 0.7805, 0.2677], ["Sc", 0.6798, 0.2963, 0.8142], ["N", 0.8245, 0.5472, 0.7708], ["O", 0.243, 0.5972, 0.4129], ["Sc", 0.5161, 0.5839, 0.5608], ["O", 0.6137, 0.0606, 0.5589], ["Sc", 0.5314, 0.988, 0.3929], ["O", 0.2971, 0.4721, 0.748], ["O", 0.0228, 0.6615, 0.4251], ["Sc", 0.9759, 0.2423, 0.3968], ["N", 0.9458, 0.044, 0.3956], ["O", 0.742, 0.3513, 0.5274], ["O", 0.0088, 0.311, 0.7438], ["Sc", 0.336, 0.1036, 0.3898], ["Sc", 0.8571, 0.9935, 0.4741], ["Sc", 0.5861, 0.016, 0.7425], ["Sc", 0.3256, 0.3597, 0.4148], ["O", 0.7258, 0.34, 0.6369], ["O", 0.3744, 0.4703, 0.6162], ["Ho", 0.0262, 0.204, 0.5917], ["Ho", 0.6488, 0.8773, 0.8386], ["N", 0.3241, 0.4889, 0.2658], ["Sc", 0.7522, 0.9355, 0.3601], ["O", 0.0109, 0.5027, 0.6746], ["Sc", 0.8383, 0.219, 0.2858], ["O", 0.426, 0.1441, 0.5579], ["O", 0.1467, 0.3336, 0.439], ["O", 0.7973, 0.0699, 0.8783], ["Sc", 0.6632, 0.561, 0.8052], ["O", 0.7102, 0.2481, 0.7376], ["Ho", 0.9544, 0.5716, 0.8401], ["Ho", 0.3487, 0.6418, 0.3381], ["O", 0.6672, 0.712, 0.843], ["Sc", 0.5419, 0.3043, 0.4924], ["Ho", 0.6634, 0.9174, 0.6023], ["Sc", 0.9007, 0.1959, 0.8116], ["O", 0.1436, 0.4111, 0.5641], ["Sc", 0.2116, 0.0731, 0.5131], ["Sc", 0.4457, 0.9997, 0.5114], ["O", 0.4391, 0.8492, 0.4659], ["O", 0.116, 0.6352, 0.7774], ["O", 0.6914, 0.661, 0.599], ["Sc", 0.495, 0.1219, 0.2566], ["O", 0.7318, 0.1156, 0.348], ["O", 0.4229, 0.5619, 0.4848], ["Sc", 0.2158, 0.4952, 0.4891], ["O", 0.6954, 0.9931, 0.4419], ["O", 0.4538, 0.2366, 0.6725], ["Ho", 0.7154, 0.4208, 0.2475], ["Sc", 0.153, 0.5192, 0.7286], ["O", 0.197, 0.6506, 0.5243], ["O", 0.6933, 0.2119, 0.2369], ["Sc", 0.8518, 0.7998, 0.5544], ["Sc", 0.9845, 0.5802, 0.3483], ["O", 0.0058, 0.0989, 0.788], ["Sc", 0.283, 0.59, 0.6058], ["N", 0.8291, 0.9272, 0.2841], ["O", 0.6581, 0.848, 0.688], ["Ho", 0.9686, 0.8314, 0.4157], ["O", 0.2527, 0.1611, 0.7823], ["O", 0.5361, 0.813, 0.3672], ["Sc", 0.8615, 0.5028, 0.4737], ["N", 0.9001, 0.6452, 0.5354], ["O", 0.1935, 0.7467, 0.8751], ["O", 0.8734, 0.3475, 0.8396], ["Sc", 0.5609, 0.7705, 0.4555], ["Sc", 0.4023, 0.1482, 0.7538], ["O", 0.9964, 0.9327, 0.497], ["Sc", 0.2204, 0.8671, 0.3052], ["Sc", 0.2374, 0.7571, 0.4425], ["O", 0.8203, 0.5992, 0.6604], ["O", 0.894, 0.1493, 0.5198], ["O", 0.7395, 0.7742, 0.413], ["Ho", 0.9974, 0.6776, 0.7095], ["O", 0.3646, 0.9324, 0.253], ["O", 0.9518, 0.8708, 0.7191], ["O", 0.842, 0.1417, 0.6507], ["O", 0.7284, 0.4751, 0.8702], ["O", 0.8526, 0.3988, 0.3125], ["O", 0.5191, 0.0957, 0.8027], ["O", 0.8162, 0.6217, 0.2217], ["O", 0.0222, 0.8151, 0.8374], ["N", 0.5569, 0.1412, 0.4512], ["O", 0.142, 0.9594, 0.3691], ["O", 0.702, 0.8274, 0.52], ["O", 0.0178, 0.2562, 0.3165], ["O", 0.507, 0.0056, 0.6661], ["Sc", 0.4639, 0.673, 0.7248], ["Sc", 0.6644, 0.5803, 0.3796], ["N", 0.6844, 0.4591, 0.4346], ["N", 0.0919, 0.9233, 0.2621], ["Sc", 0.087, 0.9686, 0.782], ["O", 0.4703, 0.731, 0.583], ["Sc", 0.1714, 0.2654, 0.7492], ["Sc", 0.8644, 0.3129, 0.6852], ["Sc", 0.1049, 0.7484, 0.5525], ["Ho", 0.0789, 0.0877, 0.3189], ["Sc", 0.8865, 0.0315, 0.7067], ["H", 0.7758, 0.9222, 0.2496], ["H", 0.2225, 0.4207, 0.2652], ["H", 0.1282, 0.943, 0.2231], ["H", 0.3452, 0.5293, 0.2277], ["H", 0.8179, 0.1051, 0.9148], ["H", 0.0903, 0.8301, 0.8647], ["H", 0.6936, 0.4658, 0.9066], ["H", 0.2373, 0.748, 0.9087]]}, "definitions": "The barrier for holes is the channel's valence edge less the insulator's, and that for electrons is the insulator's conduction edge less the channel's. By our own rule, the glass's valence edge passes over one filled level for every 20 anions, which in oxides usually puts it 0.2 to 0.7 eV under the highest, and with nitrogen can put it further. Its conduction edge passes over up to as many empty levels that are spread over fewer than ten atoms.", "run_times": ["r²SCAN and HSE06 on the channel in our DFT code, 2 runs (3 to 12 atoms): 24 to 45 s each on 16 vCPUs (AMD EPYC, Intel Xeon).", "melt, quench and vibrations of the glass with PET-MAD, 6 runs (106 atoms): 2,029 to 2,406 s each on 4 vCPUs (AMD EPYC).", "r²SCAN relaxation of the glass in our DFT code, 6 runs (106 atoms): 216 to 1,196 s each on 16 vCPUs (AMD EPYC, Intel Xeon).", "levels of the glass in our DFT code, once with HSE06 and twice with dielectric-dependent PBE0, 6 runs (106 atoms): 260 to 444 s each on 16 vCPUs (AMD EPYC).", "melt and quench of the film with PET-MAD, 16 runs (139 atoms): 805 to 3,148 s each on 4 vCPUs (AMD EPYC, Intel Xeon).", "relaxation of the sheet on the film with PET-MAD and D3, 16 runs (175 atoms): 411 to 931 s each on 4 vCPUs (AMD EPYC).", "r²SCAN+rVV10 relaxation of the stack in our DFT code, 16 runs (175 atoms): 119 to 485 s each on 16 vCPUs (AMD EPYC, Intel Xeon)."]}